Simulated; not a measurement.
{"step": "Al(hfac)(CH3)2* → Al(hfac)(CH3)* + CH3*", "abbreviations": {"hfac": "hexafluoroacetylacetonate, C5HO2F6"}, "face": "Cu(111)", "about": "Part of a network of reactions for the thermal atomic layer deposition of Cu on itself. The slab was cut from the crystal at rev-vdW-DF2's lattice (a = 3.608 Å), and is 6.2 Å thick, with its lowest 50% of atoms held. In rev-vdW-DF2's tests of this slab with Cl, CO and an adatom, a finer k-mesh than the energies' moved an energy of adsorption by up to 0.02 eV (1.4%), a wider cell (where the site was the same) by 0.03 eV (2.2%), and more held layers by 0.04 eV (3.0%), where the percentages are of those energies' mean size.", "method": "Plane-wave PAW DFT in our DFT code. rev-vdW-DF2 made the structures and vibrations, from starts that learned potentials proposed, and r²SCAN+rVV10, optB88-vdW and RPBE are single points on those structures. optB88-vdW is close kin to rev-vdW-DF2, so their agreement shows little, and RPBE has no dispersion, so it binds large fragments too weakly. A star marks what is adsorbed. Each fragment is alone in its cell on a clean face, where a film that grows is crowded and rough. Energies are electronic, with no zero-point energy unless they say so. The slab is Cu100, with its lowest 50 atoms held, in a cell of 1.41 nm² by 25 Å, with a dipole correction. Its k-mesh is 2×2 shifted for structures and 3×3 shifted for energies, which are extrapolated from a Gaussian smearing of 0.2 eV. Each energy had a search for lower electronic states. rev-vdW-DF2's also tested for a magnet, and the other methods have spin only where it found one. Wavenumbers are with the slab held still, so by the reduced mass the stretch of a bond to one of its atoms is too low, by up to about half where that atom is much the lighter. Reactants and products are each at their lowest found, and apart, from runs that aren't among those timed here. Free molecules and solids were relaxed in rev-vdW-DF2 too, in cells and meshes of their own, and each method has one cutoff for them and the slab. Atoms count as bonded within 1.22 times the sum of their covalent radii plus 0.1 Å, and hollows of different stacking aren't told apart.", "search": "The learned potential PET-MAD began 18 scans and 40 guesses with the bonds half made, and refined the lowest, which it also tried at 24 other places. Another learned potential climbed from 32 copies of the lowest tops. DFT tried 3 of the lowest paths, and a lower one may exist. Moves between sites and conformers are taken to be faster than the step. One calculator jumped between all these structures, which is the likely cause of any warning on its trajectory's energy.", "known_errors": ["Against 15 barriers of small molecules on Ru, Rh, Ir and NiAl, derived from measurements (three are those of functionals that match molecular beams, one of them RPBE), the mean absolute error was 0.41 eV (46% of the mean size) in rev-vdW-DF2, 0.50 (55%) in r²SCAN+rVV10, 0.35 (39%) in optB88-vdW and 0.16 (18%) in RPBE. On average rev-vdW-DF2 put the 7 from the gas 0.56 eV (77%) too low, the 5 splittings on the surface 0.29 eV (31%) too low and the 3 recombinations 0.28 eV (22%) too high. In rev-vdW-DF2, 29 differences between them of over 0.2 eV (0.87 on average) were 58% off, and 86% had the right sign. So rev-vdW-DF2 missed our pass mark (0.2 eV and 25%, with differences under 50% off and 85% right in sign). RPBE met it. Trends between faces are barely tested. No measured case had a halogen, a precursor or a large ligand, or was on Mo or a silicide.", "In all 26 whole reactions that were checked against tabulated enthalpies (of metal halides, carbonyls and RuO₄), all four methods put the way from the gaseous precursor to the film too far uphill, by a mean 1.6 to 1.9 eV a molecule (47% to 57% of the mean size). Their spread doesn't show this error, and how it's shared among the steps is unknown.", "A random 162 steps were searched again on PET-MAD alone, about three times as hard and from another seed. In rev-vdW-DF2 its top was over 0.1 eV lower (about 14% of a typical barrier) in 24, and that much higher in 11. Only 10 of the lower ones were converged saddles that lead to the products, and those were at most 0.5 eV lower.", "As a test of the program alone, VASP made r²SCAN+rVV10 single points on the same structures for 1099 steps of smaller fragments without spin. Its barriers differed from our DFT code's by a mean 0.004 eV (0.6% of their mean size), and by at most 0.03."], "outcome": "The top is a saddle that was converged on DFT's forces, with a negative curvature along its mode. DFT relaxations from its two sides gave the structures before and after it. Those could stop at 0.05 eV/Å, so either may be a shelf and no true minimum.", "top_above_the_reactants_eV": {"rev-vdW-DF2": 0.58, "r²SCAN+rVV10": 0.15, "optB88-vdW": 0.68, "RPBE": 1.86, "range": "1.71 eV, 209% of their mean size (0.53 eV without RPBE)"}, "top_above_the_free_molecule_eV": {"rev-vdW-DF2": -0.01, "r²SCAN+rVV10": -0.68, "optB88-vdW": -0.14, "RPBE": 2.27, "range": "2.95 eV, 381% of their mean size (0.67 eV without RPBE)", "signs": "differ, but only by RPBE's"}, "reaction_energy_eV": {"rev-vdW-DF2": -0.15, "r²SCAN+rVV10": -0.43, "optB88-vdW": -0.02, "RPBE": 0.5, "range": "0.93 eV, 338% of their mean size (0.41 eV without RPBE)", "signs": "differ, but only by RPBE's"}, "rates": {"about": "By transition-state theory, at kT/h over the highest in free energy of the top and the two sides, with no tunnelling, diffusion or count of equivalent paths. Where two fragments meet, a constant is per site, and is to be multiplied by both coverages. The adsorbate's atoms vibrate harmonically on a rigid slab, with imaginary modes and those under 50 cm⁻¹ raised to that, which understates the entropy of what is loosely bound.", "°C": [200, 300, 400], "forward": {"rev-vdW-DF2_zero_point_change_to_the_top_eV": -0.05, "rev-vdW-DF2_prefactor_over_the_top_at_300_°C_per_s": "3.9e+10", "log10_rate_constant_per_s": {"rev-vdW-DF2": [5.0, 6.0, 6.6], "r²SCAN+rVV10": [9.6, 9.7, 9.9], "optB88-vdW": [4.0, 5.1, 5.9], "RPBE": [-8.7, -5.3, -3.0], "range": [18.3, 15.0, 12.9], "range_without_RPBE": [5.6, 4.6, 4.0]}}, "backward": {"rev-vdW-DF2_zero_point_change_to_the_top_eV": -0.02, "rev-vdW-DF2_prefactor_over_the_top_at_300_°C_per_s": "3.3e+11", "log10_rate_constant_per_s": {"rev-vdW-DF2": [4.0, 5.3, 6.2], "r²SCAN+rVV10": [5.5, 6.6, 7.3], "optB88-vdW": [4.3, 5.5, 6.4], "RPBE": [-2.8, -0.3, 1.4], "range": [8.3, 6.9, 5.9], "range_without_RPBE": [1.5, 1.3, 1.1]}}, "from_the_gas": {"about": "Of an ideal gas that is trapped at every collision, and then either leaves or takes this step, on 15 sites a nm².", "collisions_per_site_and_s_at_10_Pa": [5000.0, 4500.0, 4200.0], "log10_chance_per_collision": {"rev-vdW-DF2": [-6.8, -6.8, -6.7], "r²SCAN+rVV10": [-0.2, -0.9, -1.7], "optB88-vdW": [-5.4, -5.6, -5.7], "RPBE": [-31.1, -26.9, -23.8], "range": [30.9, 26.0, 22.1], "range_without_RPBE": [6.6, 5.9, 5.0]}}}, "in_rev-vdW-DF2": {"apart": {"Al(hfac)(CH3)2*": "no bond to the slab", "Al(hfac)(CH3)*": "Al to 3 Cu", "CH3*": "C to 3 Cu"}, "along_the_path": {"before": {"eV_against_the_top_on_the_structures_mesh": -0.05, "parting_Al1–C2_Å": 2.12, "bonded": "Al to 1 Cu; C to 1 Cu (×2); O to 1 Cu"}, "top": {"eV_against_the_top_on_the_structures_mesh": 0.0, "parting_Al1–C2_Å": 2.39, "bonded": "Al to 2 Cu; C to 1 Cu (×2); O to 1 Cu"}, "after": {"eV_against_the_top_on_the_structures_mesh": -0.79, "parting_Al1–C2_Å": 4.53, "bonded": "Al to 2 Cu; C to 3 Cu"}}, "at_the_top": {"bonds_to_the_slab_Å": {"Al1–Cu(s)": [2.59, 2.84], "C2–Cu(s)": [2.1], "O10–Cu(s)": [2.09], "C11–Cu(s)": [2.08]}, "own_bonds_Å": {"Al1–C2": 2.39, "Al1–C6": 1.96, "Al1–O10": 1.82, "O10–C11": 1.4, "C11–C12": 1.47, "C12–C14": 1.37, "Al1–O15": 1.81, "C14–O15": 1.31, "C14–C16": 1.52, "C16–F17": 1.36, "C16–F18": 1.35, "C16–F19": 1.35, "C11–C20": 1.53, "C20–F21": 1.36, "C20–F22": 1.36, "C20–F23": 1.36}, "bader_charge_e": -0.56, "bader_charges_e": {"Al1": 2.34, "C2": -0.45, "C6": -0.72, "O10": -1.26, "C11": 0.41, "C12": -0.07, "C14": 0.68, "O15": -1.29, "C16": 1.74, "F17": -0.63, "F18": -0.64, "F19": -0.62, "C20": 1.71, "F21": -0.61, "F22": -0.64, "F23": -0.65}, "work_function_eV": {"clean": 5.04, "with_it": 5.26}, "d_band_centre_of_the_bonded_atoms_when_clean_eV": -2.45, "largest_move_of_a_slab_atom_Å": 0.26, "wavenumbers_cm-1": "103i 22 35 43 46 54 67 82 87 96 98 108 140 145 181 194 216 242 264 279 293 300 313 345 352 371 403 485 499 517 525 581 601 618 632 634 641 656 669 687 703 728 771 798 877 964 1036 1048 1069 1087 1118 1148 1164 1183 1202 1232 1339 1373 1395 1401 1425 1526 2690 2870 2924 2994 3012 3027 3092", "structure_Å": "Al1 0.00 0.00 2.52; C2 1.31 1.94 2.05; H3 2.31 1.64 2.40; H4 0.66 2.02 2.94; H5 1.36 3.04 1.81; C6 -1.53 0.77 3.46; H7 -2.41 0.11 3.37; H8 -1.82 1.77 3.11; H9 -1.29 0.85 4.54; O10 -0.42 -1.71 2.05; C11 0.37 -2.86 2.08; C12 1.76 -2.66 2.53; H13 2.42 -3.53 2.52; C14 2.20 -1.52 3.16; O15 1.51 -0.44 3.42; C16 3.62 -1.44 3.70; F17 4.28 -0.37 3.16; F18 4.36 -2.54 3.42; F19 3.62 -1.27 5.04; C20 -0.34 -3.90 2.95; F21 -0.39 -3.48 4.25; F22 0.30 -5.09 2.95; F23 -1.63 -4.11 2.58; Cu(s) -0.62 -1.21 0.03; Cu(s) 0.72 1.02 0.26; Cu(s) 0.65 -3.47 0.11"}}, "notes": ["Whatever has over nine atoms other than H is in a wider cell than the rest. Each energy is taken against its own cell's clean slab.", "In RPBE the reactant lies above the free molecule at this structure, so that method's rates here mean little.", "No barrier was sought between the gas and its adsorbed state."], "run_times": ["a search for a fragment's poses with the learned potential PET-MAD (123 atoms): 1,838 s on 16 vCPUs (Intel Xeon).", "a search for a step's saddles with the learned potential PET-MAD (123 atoms): 2,823 s on 16 vCPUs (AMD EPYC).", "rev-vdW-DF2 search for a saddle and its ends in our DFT code, with the learned potential PET-MAD choosing the steps (123 atoms): 2,647 s on 16 vCPUs (Intel Xeon).", "rev-vdW-DF2 relaxation of a slab in our DFT code (100 atoms): 52 s on 16 vCPUs (AMD EPYC).", "rev-vdW-DF2 single point on a slab in our DFT code, with a search for lower electronic states, 3 runs (100 to 123 atoms): 39 to 812 s each on 16 vCPUs (AMD EPYC, Intel Xeon).", "r²SCAN+rVV10 single point on a slab in our DFT code, with a search for lower electronic states, 2 runs (100 to 123 atoms): 264 to 747 s each on 16 vCPUs (AMD EPYC, Intel Xeon).", "optB88-vdW single point on a slab in our DFT code, with a search for lower electronic states, 2 runs (100 to 123 atoms): 194 to 240 s each on 16 vCPUs (AMD EPYC, Intel Xeon).", "RPBE single point on a slab in our DFT code, with a search for lower electronic states, 2 runs (100 to 123 atoms): 118 to 718 s each on 16 vCPUs (Intel Xeon).", "searches for saddles and their ends with a learned potential, and not DFT (123 atoms): 28 s on one shared H100.", "rev-vdW-DF2 force constants of an adsorbate by finite differences in our DFT code, 4 runs (123 atoms): 1,840 to 3,684 s each on 16 vCPUs (AMD EPYC, Intel Xeon)."]}